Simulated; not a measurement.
{"material": "Pnma Ni₂Si(001) on Fm-3m Ni(100)", "family": "joints between two conductors", "design": {"substrate": "Ni", "film": "Ni2Si", "fit": 1}, "method": "One abrupt interface between two stoichiometric slabs in vacuum, at 0 K, with the film strained to the substrate. Indices are on the axes of each space group's standard setting. Each crystal was relaxed beforehand in r²SCAN+rVV10 in VASP. The learned potential PET-MAD ranked its faces and endings, and with D3 chose the arrangement, and but for magnetic metals and some other magnets set the film's thinning and inner displacements and each slab's far face, which DFT holds as they are. r²SCAN+rVV10 in our DFT code (PAW, 480 eV, dipole correction) relaxed up to 6 Å on each side of the interface, and the same atoms of each slab alone, for up to three pairs of endings. The values are those of the pair with the highest work of separation less the cost of its two cuts, which is the potential's less what the bare slabs gain in DFT.", "check_against_measurements": {"summary": "The works were compared with published values for 30 pairs. The 6 pairs of solid elements, whose values rest on estimated surface energies, were 0.27 J/m² off (root mean square), but the 24 of a metal on a carbide, nitride or boride, mostly measured as liquid drops and then raised by 28% (the median by which the solid metals' calculated surface energies exceed their liquids' measured surface tensions), were 1.3 J/m² too high on average, and their differences hardly beat predicting none (1.15 against 1.26 J/m²). The work functions of 41 faces, nearly all of elements, were 0.31 eV off, and 0.11 eV too low on average. Works between other compounds, and the distance, are unchecked. About a fifth of the library was added after this comparison: most of its magnets, ordered alloys and semimetals, every crystal of over 24 atoms, and those with Pr, Nd or a noble gas.", "properties": {"work of separation": {"bar": "missed, with an error in a change of 1.18 J/m², against a bar of 0.45 and 1.44 for predicting no change", "least_change_taken_as_resolved": "1.45 J/m²"}, "contact potential": {"bar": "missed, with an error in a change of 0.41 eV, against a bar of 0.30 and 0.82 for predicting no change", "least_change_taken_as_resolved": "0.45 eV"}}}, "warnings": ["Nothing tests how far the two crystals would react in time, or whether this interface could be grown. Other faces, endings or oxygen contents can give very different values."], "substrate": {"formula": "Ni", "space_group": "Fm-3m", "lattice_lengths_A": [3.469, 3.469, 3.469], "face": "(100)", "cells_in_the_ending": 1, "outer_planes_before_relaxing": "Ni, Ni at 1.7 Å", "bare_work_function_eV": 5.06}, "film": {"formula": "Ni2Si", "space_group": "Pnma", "lattice_lengths_A": [4.913, 3.698, 6.996], "face": "(001)", "cells_in_the_ending": 1, "outer_planes_before_relaxing": "Si, Ni at 0.4 Å, Ni at 1.2 Å, Si at 1.6 Å", "on_the_relaxed_bare_face": "each element's outermost atom lies at a depth of 0.0 Å for Si and 0.3 Å for Ni", "note": "The lattice lengths are the unstrained crystal's, and the bare levels the strained film's.", "bare_work_function_eV": 5.0}, "fit": "2 cells of Ni₂Si(001) on 6 of Ni(100), with [100] along [011], in 36.1 Å² and 90 atoms; the film is strained by −0.1% and −0.5% in the plane and +0.5% along its normal", "values": {"work_of_separation_J_per_m2": 4.68, "shortest_distance_across_A": 2.22, "contact_potential_eV": -0.05}, "standard_errors": {"work_of_separation_J_per_m2": 0.08, "contact_potential_eV": 0.22, "shortest_distance_across_A": 0.03}, "definitions": {"work_of_separation_J_per_m2": "The energy to part the interface into two relaxed slabs, with the film still strained.", "shortest_distance_across_A": "The shortest distance between an atom of the substrate and one of the film.", "contact_potential_eV": "The film's work function less the substrate's, on the bare faces that join.", "standard_errors": "Rough allowances for tied endings, a field in a slab, charge in r²SCAN's bands or a semimetal's gap on the k-mesh. They aren't statistical, and leave out the method's own error."}, "search": ["the learned potential PET-MAD, with D3's dispersion, relaxed 30 placings of 3 pairs of endings, and has a work of separation of 5.08 J/m² for this one", "Ni₂Si ends, before relaxing and in one cell of its face, in Si, Ni at 0.4 Å, Ni at 1.2 Å, Si at 1.6 Å", "in the search, ferromagnetic Ni kept its bulk's structure throughout"], "other_endings": ["in the same DFT with Ni₂Si ending in Ni, Si at 0.4 Å, Ni at 1.0 Å, Ni at 1.6 Å, which ranks 0.10 J/m² behind: contact potential −0.50 eV and work of separation 4.52 J/m², with a bare work function of 4.56 eV for Ni₂Si and Si–Ni nearest across (its joined cell's furthest atom, of Ni, moved 0.53 Å)", "in the same DFT with Ni₂Si ending in Ni, Si at 0.6 Å, Ni at 1.0 Å, Ni at 1.9 Å, which ranks 0.64 J/m² behind: contact potential −0.30 eV and work of separation 4.00 J/m², with a bare work function of 4.76 eV for Ni₂Si and Si–Ni nearest across (its joined cell's furthest atom, of Ni, moved 0.30 Å)", "another pair of endings ties with the first, in this ranking or in the potential's alone, so its values could have come first"], "bonding": "shortest distance across 2.22 Å (Si–Ni, the film's atom first); contacts within 1.17 times their covalent radii and 0.7 Å of both atoms' shortest: Si–Ni 22.2 per nm² at 2.22–2.40 Å, Ni–Ni 30.5 per nm² at 2.41–2.75 Å", "structure": {"cell_A": [[4.906, 0.0, 0.0], [0.0, 7.359, 0.0], [0.0, 0.0, 38.4]], "symbols": "Ni Ni Ni Ni Ni Ni Ni Ni Ni Ni Ni Ni Ni Ni Ni Ni Ni Ni Ni Ni Ni Ni Ni Ni Ni Ni Ni Ni Ni Ni Ni Ni Ni Ni Ni Ni Ni Ni Ni Ni Ni Ni Ni Ni Si Ni Ni Si Ni Ni Si Ni Ni Si Ni Ni Si Ni Ni Si Ni Ni Si Ni Ni Si Ni Ni Si Ni Ni Si Ni Ni Si Ni Ni Si Ni Ni Si Ni Ni Si Ni Ni Si Ni Ni Si", "substrate_atoms": 42, "positions_from_the_learned_potential_A": [[0.0, 0.0, 6.74], [1.23, 1.23, 8.47], [0.0, 0.0, 10.21], [1.23, 1.23, 11.94], [0.0, 0.0, 13.68], [1.23, 1.23, 15.41], [0.0, 0.0, 17.15], [0.0, 2.45, 6.74], [1.23, 3.68, 8.47], [0.0, 2.45, 10.21], [1.23, 3.68, 11.94], [0.0, 2.45, 13.68], [1.23, 3.68, 15.41], [0.0, 2.45, 17.15], [0.0, 4.91, 6.74], [1.23, 6.13, 8.47], [0.0, 4.91, 10.21], [1.23, 6.13, 11.94], [0.0, 4.91, 13.68], [1.23, 6.13, 15.41], [0.0, 4.91, 17.15], [2.45, 0.0, 6.74], [3.68, 1.23, 8.47], [2.45, 0.0, 10.21], [3.68, 1.23, 11.94], [2.45, 0.0, 13.68], [3.68, 1.23, 15.41], [2.45, 0.0, 17.15], [2.45, 2.45, 6.74], [3.68, 3.68, 8.47], [2.45, 2.45, 10.21], [3.68, 3.68, 11.94], [2.45, 2.45, 13.68], [3.68, 3.68, 15.41], [2.45, 2.45, 17.15], [2.45, 4.91, 6.74], [3.68, 6.13, 8.47], [2.45, 4.91, 10.21], [3.68, 6.13, 11.94], [2.45, 4.91, 13.68], [3.68, 6.13, 15.41], [2.45, 4.91, 17.15], [4.59, 0.0, 31.66], [2.18, 0.0, 31.2], [0.9, 5.52, 30.88], [3.57, 5.52, 30.33], [0.34, 0.0, 29.4], [2.98, 0.0, 29.08], [1.74, 5.52, 28.43], [4.19, 5.52, 27.85], [0.53, 0.0, 27.16], [2.82, 7.36, 26.8], [1.18, 5.53, 25.96], [3.47, 5.51, 25.59], [4.69, 7.36, 24.93], [2.24, 7.36, 24.33], [1.02, 5.49, 23.67], [3.65, 5.47, 23.3], [0.39, 7.36, 22.53], [3.03, 7.36, 22.2], [1.79, 5.53, 21.43], [4.24, 5.43, 20.82], [0.44, 0.0, 20.28], [2.75, 7.36, 20.01], [1.19, 5.7, 19.0], [3.68, 5.89, 18.64], [4.59, 3.68, 31.66], [2.18, 3.68, 31.2], [0.9, 1.84, 30.88], [3.57, 1.84, 30.33], [0.34, 3.68, 29.4], [2.98, 3.68, 29.08], [1.74, 1.84, 28.43], [4.19, 1.84, 27.85], [0.53, 3.68, 27.16], [2.82, 3.68, 26.8], [1.18, 1.85, 25.96], [3.47, 1.83, 25.59], [4.69, 3.68, 24.93], [2.24, 3.68, 24.33], [1.02, 1.86, 23.68], [3.65, 1.88, 23.29], [0.41, 3.68, 22.39], [3.0, 3.68, 21.94], [1.79, 1.82, 21.44], [4.24, 1.93, 20.82], [0.66, 3.68, 19.98], [2.93, 3.68, 19.43], [1.19, 1.66, 19.0], [3.68, 1.47, 18.65]], "relaxed_positions_A": [[0.0, 0.0, 6.74], [1.23, 1.23, 8.47], [0.0, 0.0, 10.21], [1.23, 1.23, 11.94], [-0.0, 0.0, 13.69], [1.23, 1.2, 15.43], [0.05, 0.0, 17.37], [0.0, 2.45, 6.74], [1.23, 3.68, 8.47], [0.0, 2.45, 10.21], [1.23, 3.68, 11.94], [-0.0, 2.43, 13.67], [1.23, 3.68, 15.3], [0.01, 2.51, 17.03], [0.0, 4.91, 6.74], [1.23, 6.13, 8.47], [0.0, 4.91, 10.21], [1.23, 6.13, 11.94], [-0.0, 4.93, 13.67], [1.23, 6.16, 15.43], [0.01, 4.85, 17.03], [2.45, 0.0, 6.74], [3.68, 1.23, 8.47], [2.45, 0.0, 10.21], [3.68, 1.23, 11.94], [2.46, 0.0, 13.7], [3.68, 1.2, 15.45], [2.44, 0.0, 17.37], [2.45, 2.45, 6.74], [3.68, 3.68, 8.47], [2.45, 2.45, 10.21], [3.68, 3.68, 11.94], [2.46, 2.43, 13.66], [3.68, 3.68, 15.34], [2.43, 2.52, 17.06], [2.45, 4.91, 6.74], [3.68, 6.13, 8.47], [2.45, 4.91, 10.21], [3.68, 6.13, 11.94], [2.46, 4.93, 13.66], [3.68, 6.16, 15.45], [2.43, 4.84, 17.06], [4.56, 0.01, 31.66], [2.15, 0.01, 31.2], [0.88, 5.53, 30.89], [3.54, 5.53, 30.34], [0.31, 0.0, 29.4], [2.96, 0.01, 29.09], [1.72, 5.52, 28.43], [4.17, 5.52, 27.85], [0.5, 0.01, 27.17], [2.79, 7.36, 26.8], [1.16, 5.53, 25.97], [3.44, 5.51, 25.59], [4.67, 7.36, 24.93], [2.21, 7.36, 24.34], [0.98, 5.51, 23.68], [3.62, 5.48, 23.31], [0.39, 7.36, 22.47], [3.05, 7.36, 22.16], [1.8, 5.52, 21.46], [4.26, 5.46, 20.83], [0.48, 0.0, 20.18], [2.77, 7.36, 19.95], [1.19, 5.61, 18.99], [3.68, 5.78, 18.64], [4.56, 3.69, 31.66], [2.15, 3.69, 31.2], [0.88, 1.85, 30.89], [3.54, 1.85, 30.34], [0.31, 3.68, 29.4], [2.96, 3.69, 29.09], [1.72, 1.84, 28.43], [4.17, 1.84, 27.85], [0.5, 3.69, 27.17], [2.79, 3.68, 26.8], [1.16, 1.85, 25.97], [3.44, 1.83, 25.59], [4.67, 3.68, 24.93], [2.21, 3.68, 24.34], [0.97, 1.85, 23.68], [3.62, 1.88, 23.31], [0.41, 3.68, 22.43], [3.04, 3.68, 21.95], [1.8, 1.84, 21.46], [4.26, 1.9, 20.83], [0.69, 3.68, 20.11], [2.93, 3.68, 19.5], [1.19, 1.75, 18.99], [3.68, 1.58, 18.64]], "largest_force_eV_per_A": 0.042}, "run_times": ["structure search with the learned potential PET-MAD and D3 (90 atoms): 122 s on 16 vCPUs (AMD EPYC).", "r²SCAN+rVV10 relaxation of a slab in our DFT code, 7 runs (42 to 90 atoms): 50 to 1,109 s each on 16 vCPUs (AMD EPYC, Intel Xeon).", "r²SCAN+rVV10 single point of a slab in our DFT code, 7 runs (42 to 90 atoms): 27 to 1,712 s each on 16 vCPUs (AMD EPYC, Intel Xeon)."]}